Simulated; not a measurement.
{"formula": "UP2O7", "space_group": "Pna2_1", "property": "altermagnetism and spin splitting", "method": {"name": "r²SCAN+U (U = 1 eV on uranium)", "program": "dft", "known_error": "Its classing of a given order agreed with a second analysis for all 137 antiferromagnets in our tests, and r²SCAN overstated the largest splitting by 40% in the one metal that we set against photoemission (Yang et al., arXiv:2405.12575)."}, "notes": ["These values belong to the calculated collinear order, which may well not be the real one, and another order would have others.", "The splittings leave out spin–orbit coupling, and are between each band and the same band of the other spin at its k-point. A mean splitting is over a mesh of 251 k-points that is skewed to keep off the planes where symmetry allows no splitting. Bands are paired in order of energy, which understates a splitting where they cross.", "The remaining notes are on the crystal's structure and ground state.", "The moments on uranium are the spins alone, without the orbital moment, which opposes the spin and is usually as large or larger. The real moments on uranium, and their order, may be quite different, or they may vanish.", "In our tests on UO₂, CeO₂ and CeF₃, the gap in r²SCAN+U was about 1 to 3 eV too narrow (against the measured gaps in Chen and Kaltsoyannis, J. Phys. Chem. C 126, 11426, 2022; Lukens et al., Chemical Science, 2023; and Itoh et al., Journal of Luminescence, 2009).", "With spin–orbit coupling a gap in r²SCAN+U is usually too narrow, so it needn't be nearer the real one than the gap without.", "r²SCAN+U can choose the wrong magnetic order, or give one to a crystal that really has none."], "caution": "The crystal's structure or ground state is in some doubt; see the notes after the results.", "values": {"is_altermagnet": true, "largest_spin_moment_within_a_sphere_μB": 1.7, "wave_type": "d", "mean_splitting_in_the_top_1_eV_of_filled_states_eV": 0.0, "mean_splitting_in_the_bottom_1_eV_of_empty_states_eV": 0.0, "largest_splitting_in_those_filled_states_eV": 0.001, "is_clearly_below_other_sorts_of_order": false, "best_other_order_less_best_altermagnet_meV_per_magnetic_atom": 0.0}, "structure": {"cell": {"a": 11.621, "b": 12.815, "c": 7.08}, "sites": [["U", "4a", 0.0251, 0.1737, 0.0002], ["U", "4a", 0.1373, 0.311, 0.5], ["P", "4a", 0.0474, 0.883, -0.0029], ["P", "4a", 0.1687, 0.5948, 0.0464], ["P", "4a", 0.1709, 0.5912, 0.4701], ["P", "4a", 0.2055, 0.3709, 0.9953], ["O", "4a", 0.007, 0.1751, 0.3246], ["O", "4a", 0.0178, 0.1647, 0.6693], ["O", "4a", 0.0245, 0.9993, -0.0185], ["O", "4a", 0.053, 0.6437, 0.0339], ["O", "4a", 0.0783, 0.6745, 0.467], ["O", "4a", 0.1279, 0.4882, 0.5459], ["O", "4a", 0.1396, 0.3322, 0.1696], ["O", "4a", 0.1611, 0.4853, 0.9452], ["O", "4a", 0.162, 0.3057, 0.8276], ["O", "4a", 0.1673, 0.8747, 0.5191], ["O", "4a", 0.2027, 0.5637, 0.2524], ["O", "4a", 0.1755, 0.8603, 0.0085], ["O", "4a", 0.2164, 0.1279, 0.0523], ["O", "4a", 0.2347, 0.1574, 0.4645]], "relaxed_in": "r²SCAN+U (U = 1 eV on uranium)", "starting_structure": "a measured one from the Crystallography Open Database"}, "ground_state": {"method": "r²SCAN+U", "program": "dft", "energy_above_hull_meV_per_atom": 0, "magnetic_order": "antiferromagnetic", "kind_of_order_is_decided_in_this_method": false}, "notes_on_the_results": {"notes": ["In the calculated order, spins are opposed in all of the U1–U2 pairs at 4.16 Å and in none of the U1–U1 pairs at 5.72 Å. An element's sites are numbered as they come in the structure. The real crystal's pattern can be another.", "It is an altermagnet, of d-wave type. No translation or inversion takes one spin's atoms to the other's, but a glide reflection does. So the two spins' bands are split, with a sign that changes across two surfaces through Γ. Of the orders that were searched, the best that isn't an altermagnet lies within 0.5 meV per U of it, which is too close to rank. An order that alternates from cell to cell is no altermagnet. For each of the 7 distinct ways to double the cell, the one that is most like this order was also run, with no atom moved from this order's own relaxed structure. The lowest of those, which alternates across the (100) planes, lies within 0.5 meV per U of it, which is too close to rank. The energy that is given for the best other order counts the lowest of the doubled cells too.", "The remaining notes are on the crystal's structure and ground state.", "The magnetic order is undecided, since the lowest states are too close to rank with confidence.", "The ground state's band edges weren't searched for again with spin–orbit coupling, so its gap with that may be too wide."]}, "run_times": {"this_property": ["r²SCAN+U single point with band energies (80 atoms, 54 k-points, bands at 125 k-points, spin-polarised): 27 min on 16 vCPUs (AMD EPYC).", "r²SCAN+U single point (80 atoms, 32 k-points, spin-polarised): 6.5 min on 16 vCPUs (AMD EPYC).", "r²SCAN+U single point, 7 runs (160 atoms, 16 k-points, spin-polarised): 7.4 to 15 min each on 32 vCPUs (AMD EPYC), summing to 79 min.", "Together these used 51 vCPU-hours."]}}